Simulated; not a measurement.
{"formula": "Na2CrSbTe4", "space_group": "P2/m", "property": "electric field gradients and quadrupole couplings", "method": {"name": "r²SCAN+rVV10", "program": "dft", "known_error": "In our tests on 74 crystals, none a known magnet or with a U, 83 quadrupole couplings lay typically 10% from the measured ones, but small ones can be far off, and in four salts with nearly degenerate d orbitals Fe's Mössbauer splittings were mostly 1.6 to 3 times too large."}, "notes": ["The gradients are for atoms at rest. Vzz is the tensor's principal value of largest size. A coupling is the size of eQVzz/h, for the isotope's tabulated quadrupole moment Q (Stone, IAEA, INDC(NDS)-0833, 2021). A site's number counts its element's sites in the structure's order.", "Spin–orbit coupling is left out, which can move the gradients at and beside Sb and Te. In our tests it moved some heavy elements' by next to nothing, and Bi's in Bi₂Se₃ by over half.", "The gradients are those of the magnetic state, whose order, uneven filling of the orbitals or slight distortion can give a site a gradient or an asymmetry that the structure's symmetry forbids. Where it makes a site's atoms differ, the largest is given. An NQR line leaves out the hyperfine field of that order, which would split it.", "The remaining notes are on the crystal's structure and ground state.", "r²SCAN+rVV10 can choose the wrong magnetic order, or give one to a crystal that really has none."], "caution": "Some of these results are doubtful; see the notes after them.", "values": {"sites": {"Na1": {"Vzz_1e21_V_per_m2": -0.31, "asymmetry": 0.33, "isotope": "23Na", "quadrupole_coupling_size_MHz": 0.783, "highest_NQR_line_MHz": 0.399}, "Na2": {"Vzz_1e21_V_per_m2": -0.16, "asymmetry": 0.26, "isotope": "23Na", "quadrupole_coupling_size_MHz": 0.402, "highest_NQR_line_MHz": 0.203}, "Cr": {"Vzz_1e21_V_per_m2": 0.56, "asymmetry": 0.25, "isotope": "53Cr", "quadrupole_coupling_size_MHz": 2.02, "highest_NQR_line_MHz": 1.02}, "Sb": {"Vzz_1e21_V_per_m2": 2.64, "asymmetry": 0.17, "Vzz_axis": "at 47° to its shortest bond (to Te)", "isotope": "121Sb", "quadrupole_coupling_size_MHz": 34.7, "highest_NQR_line_MHz": 10.3}, "Te1": {"Vzz_1e21_V_per_m2": 6.43, "asymmetry": 0.96}, "Te2": {"Vzz_1e21_V_per_m2": 6.1, "asymmetry": 0.95}}}, "structure": {"cell": {"a": 7.307, "b": 4.209, "c": 7.822, "beta": 107.98}, "sites": [["Na", "1a", 0, 0, 0], ["Na", "1e", 0.5, 0.5, 0], ["Cr", "1f", 0, 0.5, 0.5], ["Sb", "1g", 0.5, 0, 0.5], ["Te", "2m", 0.2149, 0, 0.71], ["Te", "2n", 0.2355, 0.5, 0.2759]], "relaxed_in": "r²SCAN+rVV10", "starting_structure": "a calculated one from the Alexandria database"}, "ground_state": {"method": "r²SCAN+rVV10", "program": "dft", "energy_above_hull_meV_per_atom": 37, "magnetic_order": "ferromagnetic", "kind_of_order_is_decided_in_this_method": false}, "notes_on_the_results": {"notes": ["By Löwdin's projections, Sb's p orbital along the axis of Vzz holds 0.88 electrons, and the two across it 0.89 each on average. These counts move charge from anions to cations, so they compare only between sites with like neighbours, and to about 0.03 electron. In our tests an imbalance of under 0.2 electron followed the gradient poorly.", "Where the asymmetry is near 1, Vzz's sign and axis say little.", "The remaining notes are on the crystal's structure and ground state.", "The magnetic order is undecided, since the lowest states are too close to rank with confidence.", "The gap depends on the order: in r²SCAN+rVV10 and on the same k-points, another state, with opposed spins and no net moment, has a gap of 0.39 eV.", "Calculated moments can open a gap as narrow as this crystal's in one that is really a metal, as r²SCAN's do in TaSe₂, though a real gap may also be wider."]}, "run_times": {"this_property": ["r²SCAN+rVV10 single point with electric field gradients, 2 runs (8 atoms, spin-polarised): 38 s (840 k-points) and 3.5 min (1,728 k-points) on 16 vCPUs.", "r²SCAN+rVV10 single point (8 atoms, 432 k-points, spin-polarised): 28 s on 16 vCPUs (AMD EPYC).", "Together these used 73 vCPU-minutes."]}}